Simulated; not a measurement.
{"formula": "MnSn2", "space_group": "I4/mcm", "property": "relaxed structure and ground state", "method": {"name": "r²SCAN", "program": "VASP 6.6.1", "in_general": "The crystal is relaxed with density functional theory in VASP, a plane-wave PAW code, using r²SCAN, a meta-GGA functional, with spin. DFT starts from a learned potential's guess (PET-MAD or PET-OMat) where that lies near the starting structure, and from the starting structure too where the guess goes far. A few collinear magnetic orders are tried wherever a moment survives, and the relaxation keeps the starting symmetry unless such an order lowers it. All this is at 0 K, for perfectly ordered crystals, without zero-point energy, spin–orbit coupling, a Hubbard U or long-range dispersion forces. VASP gives the energies, forces and stresses, and our own optimiser moves the atoms and the cell, with the stress corrected for the finite cutoff.", "caveats": ["Grey tin, the reference for Sn, really lies about 0.02 eV per atom below white tin, the metal (Mehl et al., arXiv:2010.07168), and r²SCAN makes that 0.13. So a metal's formation energy can be about 0.1 eV too high for each Sn atom, as our fit to measured intermetallics also finds, with a wide scatter. That changes its energy above competing phases only as far as elemental Sn is one of those competing phases.", "In our tests r²SCAN made most magnetic metals' net moments too large, a few by over half. A weak moment can be several times too large, and even a large one may not be real."]}, "notes": ["Grey tin, the reference for Sn, really lies about 0.02 eV per atom below white tin, the metal (Mehl et al., arXiv:2010.07168), and r²SCAN makes that 0.13. So a metal's formation energy can be about 0.1 eV too high for each Sn atom, as our fit to measured intermetallics also finds, with a wide scatter. That changes its energy above competing phases only as far as elemental Sn is one of those competing phases.", "In our tests r²SCAN made most magnetic metals' net moments too large, a few by over half. A weak moment can be several times too large, and even a large one may not be real."], "caution": "Some of these results are doubtful; see the notes after them.", "values": {"volume_Å3_per_atom": 21.22, "density_g_per_cm3": 7.63, "formation_energy_eV_per_atom": 0.014, "cohesive_energy_eV_per_atom": 3.21, "band_gap_eV": 0.0, "magnetic_order": "antiferromagnetic", "net_spin_moment_μB_per_formula_unit": 0.0, "largest_atomic_spin_moment_μB": 3.62}, "structure": {"cell": {"a": 6.74, "c": 5.605}, "sites": [["Mn", "4a", 0, 0, 0.25], ["Sn", "8h", 0.1655, 0.6655, 0]], "relaxed_in": "r²SCAN", "starting_structure": "a measured one from the Crystallography Open Database", "before_relaxation": {"space_group": "I4/mcm", "cell": {"a": 6.644, "c": 5.421}, "sites": [["Mn", "4a", 0, 0, 0.25], ["Sn", "8h", 0.1614, 0.6614, 0]]}}, "measured": ["Measured at 157 K: a = 6.644 Å and c = 5.421 Å (Dong and DiSalvo, Acta Crystallographica E, 2005; COD 2207460). The relaxed volume is 6.4% larger. In the measured cell, the relaxed fractional coordinates put every atom within 0.04 Å of its measured place."], "notes_on_the_results": {"notes": ["Relaxed MnSn₂: space group I4/mcm, 6 atoms in the primitive cell, 21.22 Å³ per atom, 7.63 g/cm³", "Neighbours: Mn has 2 Mn at 2.80 Å and 8 Sn at 2.88 Å. Sn has 4 Mn at 2.88 Å and 11 Sn at 3.16 to 3.58 Å.", "Formation energy: 0.014 eV per atom, from antiferromagnetic δ-Mn (space group Im-3m, lower in r²SCAN than its usual form) and grey Sn (space group Fd-3m).", "Cohesive energy: 3.21 eV per atom, from free atoms. The elements' own are Mn 3.23, Sn 3.22. These all leave out spin–orbit coupling, which usually lowers a free atom's energy more than a bound one's, and so would probably lower the crystal's cohesive energy by up to about 0.20 eV per atom.", "Magnetism: antiferromagnetic, with no net moment. Spins are opposed in half of the Mn–Mn pairs at 2.80 Å. The moments within atomic spheres, whose radii are about 0.4 of each atom's shortest bond and so grow with it, are Mn ±3.62 μB.", "This is the lowest state found from nine collinear starts. On the structure to which parallel spins first relaxed, rougher runs with fewer k-points give the states these energies in meV per Mn, by the share of Mn–Mn pairs that are opposed: this order (half at 2.84 Å and all at 4.78 Å), −56; none at 2.84 Å and half at 4.78 Å, −25; all at 2.84 Å and all at 4.78 Å, −21; parallel, 0. With each relaxed and with the full k-points, this state lies 75 meV per Mn below parallel spins. The list leaves out further states, from +24 up.", "This order shifts atoms by up to 0.03 Å, which is averaged out in the structure above.", "Band gap (r²SCAN): none, so it is a metal. The density of states at the Fermi level, averaged over about 0.1 eV, is 0.42 per eV per atom."]}, "run_times": {"this_calculation": ["VASP, r²SCAN single point, 7 runs (spin-polarised, light settings): from 68 s (6 atoms, 45 k-points) to 12 min (12 atoms, 96 k-points) on 4 vCPUs, summing to 41 min.", "VASP, r²SCAN single point, 9 runs (spin-polarised): from 3.2 min (6 atoms, 7×7×7 k-mesh) to 41 min (24 atoms, 108 k-points) on 16 vCPUs, summing to 2.4 h.", "The learned potential PET-OMat, finite-difference Hessian to precondition DFT's relaxation, 7 runs: from 9 s (6 atoms) to 15 s (12 atoms) on 4 vCPUs (AMD EPYC), summing to 84 s.", "VASP, r²SCAN relaxation, 5 runs (spin-polarised): from 7.2 min (6 atoms, 192 k-points, 3 steps) to 37 min (12 atoms, 96 k-points, 4 steps) on 16 vCPUs (AMD EPYC), summing to 1.9 h.", "VASP, r²SCAN relaxation, 2 runs (spin-polarised, 5 steps): 38 min (12 atoms, 216 k-points) and 39 min (24 atoms, 75 k-points) on 32 vCPUs.", "VASP, r²SCAN single point with band energies (24 atoms, 108 k-points, bands at 45 k-points, spin-polarised): 49 min on 32 vCPUs (Intel Xeon).", "Together these used 138 vCPU-hours."]}}